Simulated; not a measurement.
{"formula": "CaCoIr2Ga4", "space_group": "R-3m", "property": "electric field gradients and quadrupole couplings", "method": {"name": "r²SCAN", "program": "dft", "known_error": "These runs use the DFT code's usual PAW data, as the ground state did."}, "notes": ["The gradients are for atoms at rest. Vzz is the tensor's principal value of largest size. A coupling is the size of eQVzz/h, for the isotope's tabulated quadrupole moment Q (Stone, IAEA, INDC(NDS)-0833, 2021). A site's number counts its element's sites in the structure's order.", "Spin–orbit coupling is left out, which can move the gradients at and beside Ir. In our tests it moved some heavy elements' by next to nothing, and Bi's in Bi₂Se₃ by over half.", "The gradients are those of the magnetic state, whose order, uneven filling of the orbitals or slight distortion can give a site a gradient or an asymmetry that the structure's symmetry forbids. Where it makes a site's atoms differ, the largest is given. An NQR line leaves out the hyperfine field of that order, which would split it.", "The remaining notes are on the crystal's structure and ground state.", "r²SCAN puts the magnetic metals Cr, Fe and Co too low in energy beside many of their compounds, so one that has been made can seem unstable, most of all where that element is among its competing phases.", "r²SCAN can give a metal moments that are too large, or that the real one lacks, and can choose the wrong order."], "caution": "Some of these results are doubtful; see the notes after them.", "structure": {"cell": {"a": 4.171, "c": 26.285}, "sites": [["Ca", "3a", 0, 0, 0], ["Co", "3b", 0, 0, 0.5], ["Ir", "6c", 0, 0, 0.2345], ["Ga", "6c", 0, 0, 0.1351], ["Ga", "6c", 0, 0, 0.4054]], "relaxed_in": "r²SCAN", "starting_structure": "a calculated one from the Alexandria database"}, "values": {"sites": {"Ca": {"Vzz_1e21_V_per_m2": -0.37, "asymmetry": 0.16, "isotope": "43Ca", "quadrupole_coupling_size_MHz": 0.368, "highest_NQR_line_MHz": 0.079}, "Co": {"Vzz_1e21_V_per_m2": 0.47, "asymmetry": 0.7, "isotope": "59Co", "quadrupole_coupling_size_MHz": 4.72, "highest_NQR_line_MHz": 0.96}, "Ir": {"Vzz_1e21_V_per_m2": -2.05, "asymmetry": 0.78, "Vzz_axis": "towards a neighbouring Ga", "isotope": "191Ir", "quadrupole_coupling_size_MHz": 40.4, "highest_NQR_line_MHz": 22.1}, "Ga1": {"Vzz_1e21_V_per_m2": 2.42, "asymmetry": 0.16, "isotope": "69Ga", "quadrupole_coupling_size_MHz": 10.0, "highest_NQR_line_MHz": 5.02}, "Ga2": {"Vzz_1e21_V_per_m2": 6.65, "asymmetry": 0.07, "isotope": "69Ga", "quadrupole_coupling_size_MHz": 27.5, "highest_NQR_line_MHz": 13.8}}}, "ground_state": {"method": "r²SCAN", "program": "dft", "energy_above_hull_meV_per_atom": 68, "magnetic_order": "antiferromagnetic"}, "notes_on_the_results": {"notes": ["By Löwdin's projections in the DFT code, Ir's d orbitals hold 8.14 electrons, and dxy + dx²−y² − (dxz + dyz)/2 − dz² is −0.02, with z along the axis of Vzz. These counts move charge from anions to cations, so they compare only between sites with like neighbours, and to about 0.03 electron. A positive imbalance makes Vzz more positive, but uneven p orbitals, which aren't counted, often outweigh it.", "The gradient at Ir is less sure than the known error says.", "At Ca, Co, Ga1 and Ga2, a coarser mesh of k-points may change the gradient by up to a quarter, or by 0.04 × 10²¹ V/m² where it is small.", "The remaining notes are on the crystal's structure and ground state.", "A non-collinear magnetic order, of which none was calculated, is likely to be lower."]}, "run_times": {"this_property": ["r²SCAN single point with electric field gradients (32 atoms, 192 k-points, spin-polarised): 2.5 min on 16 vCPUs (Intel Xeon).", "r²SCAN single point with electric field gradients on a coarser k-mesh as a check (32 atoms, 120 k-points, spin-polarised): 78 s on 16 vCPUs (Intel Xeon).", "r²SCAN single point (32 atoms, 200 k-points, spin-polarised): 3.5 min on 16 vCPUs (AMD EPYC).", "Together these used 1.9 vCPU-hours."]}}